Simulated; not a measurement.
{"formula": "K2PbVCl8", "space_group": "P2/m", "property": "effective masses", "method": {"name": "r²SCAN+U+rVV10 without spin–orbit coupling or phonons, as the bare bands' conductivity masses, averaged over each edge's carriers at 300 K", "program": "The DFT code and BoltzTraP2 26.3.1"}, "notes": ["A carrier's mass is the harmonic mean over directions.", "The distance to the next band is the least at one k-point, among the states within 0.1 eV of the edge.", "The moments are held in their order, which a real crystal may have lost at 300 K. Another order, even of nearly the same energy, can halve or double a heavy mass.", "Values are capped at 50 mₑ. A heavier mass is only rough, and the interpolation's noise can make it far too light.", "These masses can depend strongly on the U, and with the same U two codes differed by a quarter in one of our tests. Real carriers in such a crystal may hop as small polarons, which are left out.", "The remaining notes are on the crystal's structure and ground state.", "In our tests on five chlorides and bromides, the gap in r²SCAN with a U was up to 1.5 eV too narrow.", "r²SCAN+U+rVV10 can choose the wrong magnetic order, or give one to a crystal that really has none.", "A U can give moments to a compound with one d electron that really has none, as it does the metal SrVO₃, and VO₂, whose ions really pair."], "caution": "Some of these results are doubtful; see the notes after them.", "values": {"electron_mass_mₑ": 4.7, "electron_masses_by_direction_mₑ": {"at 7° from a": 2.4, "at 7° from the normal to the ab plane": 4.6, "along b": "over 50"}, "electron_density_of_states_mass_mₑ": 3.6, "effective_density_of_conduction_states_at_300_K_per_cm3": 1.7e+20, "distance_to_the_next_conduction_band_of_its_spin_eV": 0.03, "hole_mass_mₑ": 1.8, "hole_masses_by_direction_mₑ": {"along [101]": 0.67, "along b": 5.9, "at 11° from [10−1]": "over 50"}, "hole_density_of_states_mass_mₑ": 3.5, "effective_density_of_valence_states_at_300_K_per_cm3": 1.7e+20, "distance_to_the_next_valence_band_of_its_spin_eV": 0.08}, "structure": {"cell": {"a": 5.923, "b": 8.301, "c": 7.184, "beta": 88.05}, "sites": [["K", "2i", 0, 0.2634, 0], ["Pb", "1g", 0.5, 0, 0.5], ["V", "1h", 0.5, 0.5, 0.5], ["Cl", "2m", 0.2372, 0, 0.1896], ["Cl", "2n", 0.3142, 0.5, 0.2272], ["Cl", "4o", 0.2568, 0.2992, 0.6178]], "relaxed_in": "r²SCAN+U+rVV10 (U = 1 eV on V)", "starting_structure": "a calculated one from the Alexandria database"}, "ground_state": {"method": "r²SCAN+U+rVV10", "program": "dft", "energy_above_hull_meV_per_atom": 120, "magnetic_order": "antiferromagnetic", "kind_of_order_is_decided_in_this_method": false}, "notes_on_the_results": {"notes": ["Electrons: 2.43 mₑ at 7° from a, 4.61 at 7° from the normal to the ab plane and 300 along b, with a harmonic mean of 4.75. Their density-of-states mass, with all bands and valleys, is 3.64 mₑ. At the edge's own wavevector, the next band of its spin lies 0.19 eV higher. Among the states within 0.1 eV of the edge, that vertical distance falls to about 0.03 eV.", "Holes: 0.67 mₑ along [101], 5.93 along b and 94 at 11° from [10−1], with a harmonic mean of 1.79. Their density-of-states mass, with all bands and valleys, is 3.53 mₑ. At the edge's own wavevector, the next band of its spin lies 0.16 eV lower. Among the states within 0.1 eV of the edge, that vertical distance falls to about 0.08 eV.", "The gap of these bands, 0.43 eV, is well under HSE06's, 1.26, but HSE06 can overstate the gaps of such compounds, so either may be the nearer.", "The real crystal may be a metal, without these band edges.", "The magnetic cell is twice as large as the crystal's primitive cell. That folds the bands, so the next band can be the same one, brought from another wavevector.", "The remaining notes are on the crystal's structure and ground state.", "The magnetic order is undecided, since the lowest states are too close to rank with confidence."], "on_the_method": {"known_error": "We have no test on magnets or on bands as narrow as its electrons', whose masses depend strongly on the functional and the U, and whose real carriers often hop as small polarons."}}, "run_times": {"this_property": ["r²SCAN+U+rVV10 single point with band energies, 5 runs (24 atoms, 60 k-points, spin-polarised): from 26 s (bands at 32 k-points) to 95 s (bands at 320 k-points) on 16 vCPUs (AMD EPYC), summing to 4.9 min.", "BoltzTraP2, band interpolation and Boltzmann transport (24 atoms, 8 bands, 464 irreducible k-points): 3 s on 4 vCPUs (AMD EPYC).", "Together these used 79 vCPU-minutes."]}}